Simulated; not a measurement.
{"formula": "HfNi2Pt", "space_group": "P4/mmm", "property": "electric field gradients and quadrupole couplings", "method": {"name": "r²SCAN", "program": "our DFT code", "known_error": "These runs use's own PAW data, which differ from the ground state's."}, "notes": ["The gradients are for atoms at rest. Vzz is the tensor's principal value of largest size. A coupling is the size of eQVzz/h, for the isotope's tabulated quadrupole moment Q (Stone, IAEA, INDC(NDS)-0833, 2021).", "Spin–orbit coupling is left out, which can move the gradients at and beside Hf and Pt. In our tests it moved some heavy elements' by next to nothing, and Bi's in Bi₂Se₃ by over half.", "We haven't compared a gradient at Pt with measurement, so the known error doesn't cover it."], "caution": "Some of these results are doubtful; see the notes after them.", "values": {"sites": {"Hf": {"Vzz_1e21_V_per_m2": 6.06, "asymmetry": 0.0, "isotope": "177Hf", "quadrupole_coupling_size_MHz": 494, "highest_NQR_line_MHz": 106}, "Ni": {"Vzz_1e21_V_per_m2": 2.75, "asymmetry": 0.99, "isotope": "61Ni", "quadrupole_coupling_size_MHz": 10.8, "highest_NQR_line_MHz": 6.21}, "Pt": {"Vzz_1e21_V_per_m2": -12.3, "asymmetry": 0.0, "Vzz_axis": "along c"}}}, "structure": {"cell": {"a": 3.844, "c": 3.746}, "sites": [["Hf", "1a", 0, 0, 0], ["Ni", "2e", 0, 0.5, 0.5], ["Pt", "1c", 0.5, 0.5, 0]], "relaxed_in": "r²SCAN", "starting_structure": "a calculated one from the Alexandria database"}, "ground_state": {"method": "r²SCAN", "program": "our DFT code", "energy_above_hull_meV_per_atom": 7, "magnetic_order": "none"}, "notes_on_the_results": {"notes": ["By Löwdin's projections in our DFT code, Pt's d orbitals hold 8.96 electrons, and dxy + dx²−y² − (dxz + dyz)/2 − dz² is −0.07, with z along the axis of Vzz. These counts move charge from anions to cations, so they compare only between sites with like neighbours, and to about 0.03 electron. A positive imbalance makes Vzz more positive, but uneven p orbitals, which aren't counted, often outweigh it.", "The gradient at Pt is what is left of large parts that cancel.", "The gradient at Ni is less sure than the known error says. In our repeats of gradients over 0.3 × 10²¹ V/m² that passed our other checks, our DFT code's and VASP's sizes differed by over a quarter at 17 of 48 sites of Ni, against 4% of the sites of most other elements.", "At Hf and Ni, a coarser mesh of k-points may change the gradient by up to a quarter, or by 0.04 × 10²¹ V/m² where it is small.", "Where the asymmetry is near 1, Vzz's sign and axis say little.", "The remaining notes are on the crystal's structure and ground state.", "The crystal lies 7 meV per atom above another structure of this formula, one built by analogy with a form of HfTiNi₂, in space group Cmcm."]}, "run_times": {"this_property": ["Our DFT code, r²SCAN single point with electric field gradients (4 atoms, 17,640 k-points): 80 s on 4 vCPUs (Intel Xeon).", "Our DFT code, r²SCAN single point with electric field gradients on a coarser k-mesh as a check (4 atoms, 6,750 k-points): 40 s on 4 vCPUs (Intel Xeon).", "Our DFT code, r²SCAN single point (4 atoms, 3,744 k-points): 27 s on 4 vCPUs (AMD EPYC).", "Together these used 9.8 vCPU-minutes."]}}